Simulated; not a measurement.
{"series": "Responses to fields and strains: Fluorite oxides with 2 Sr on cation sites and 2 W on cation sites, in a cell of 32 formula units, stress-free", "what_changes": "the host", "about": "These values are gathered from the members' own records, and the series may have further members that aren't given here. A pair of members is compared in the methods that have both. The methods disagree on it if two put it in opposite orders, each by more than any stated margin, and it's otherwise too close to tell if one is within that margin. Signs are counted likewise. A percentage is null where the mean size is within the margin. Agreement between methods doesn't show that they're right.", "quantities": [{"quantity": "the polar phase's mean static permittivity", "methods_and_checks": ["DFT, for one domain at 0 K, from structures that the learned potential PET-MAD proposed. Each functional has its own relaxations. Against measurements, the static permittivity of stress-free cells in r²SCAN+rVV10 had errors of −31 to +145% (8 values) in HfO2 and its alloys and −11 to +27% (6 values) in ZrO2 and its alloys."], "members": [{"member": "Hf0.5Zr0.5O2", "r²SCAN+rVV10": 25.7, "r²SCAN": 27.2, "PBEsol": 27.0, "LDA": 25.0, "HSE06": 26.6}, {"member": "HfO2", "r²SCAN+rVV10": 23.5, "r²SCAN": 24.7, "PBEsol": 24.9, "LDA": 23.2, "HSE06": 24.2}, {"member": "ZrO2", "r²SCAN+rVV10": 28.3, "r²SCAN": 31.3, "PBEsol": 29.4, "LDA": 27.0, "HSE06": 29.7}], "agreement": {"margin": 0.3, "all methods": {"on_each_member's_sign": {"agree": 3, "disagree": 0}, "on_each_pair's_order": {"agree": 3, "disagree": 0}}, "r²SCAN against r²SCAN+rVV10": {"on_each_member's_sign": {"agree": 3, "disagree": 0}, "on_each_pair's_order": {"agree": 3, "disagree": 0}, "mean_difference": 1.9, "mean_absolute_difference_as_percent_of_the_mean_size": 7.4, "mean_absolute_difference_in_changes_between_members_as_percent_of_their_mean_size": 37.5}, "PBEsol against r²SCAN+rVV10": {"on_each_member's_sign": {"agree": 3, "disagree": 0}, "on_each_pair's_order": {"agree": 3, "disagree": 0}, "mean_difference": 1.27, "mean_absolute_difference_as_percent_of_the_mean_size": 4.9, "mean_absolute_difference_in_changes_between_members_as_percent_of_their_mean_size": 6.3}, "LDA against r²SCAN+rVV10": {"on_each_member's_sign": {"agree": 3, "disagree": 0}, "on_each_pair's_order": {"agree": 3, "disagree": 0}, "mean_difference": -0.767, "mean_absolute_difference_as_percent_of_the_mean_size": 3.0, "mean_absolute_difference_in_changes_between_members_as_percent_of_their_mean_size": 20.8}, "HSE06 against r²SCAN+rVV10": {"on_each_member's_sign": {"agree": 3, "disagree": 0}, "on_each_pair's_order": {"agree": 3, "disagree": 0}, "mean_difference": 1.0, "mean_absolute_difference_as_percent_of_the_mean_size": 3.9, "mean_absolute_difference_in_changes_between_members_as_percent_of_their_mean_size": 14.6}}}, {"quantity": "the polar phase's e33, in C/m²", "methods_and_checks": ["DFT, for one domain at 0 K, from structures that the learned potential PET-MAD proposed. Each functional has its own relaxations. Signs are for an axis along the polarisation, as counted from the fluorite structure. This quantity wasn't checked against measurements in HfO2 or ZrO2."], "members": [{"member": "Hf0.5Zr0.5O2", "r²SCAN+rVV10": -1.8, "r²SCAN": -1.81, "PBEsol": -1.62, "LDA": -1.75, "HSE06": -1.83}, {"member": "HfO2", "r²SCAN+rVV10": -1.61, "r²SCAN": -1.58, "PBEsol": -1.5, "LDA": -1.59, "HSE06": -1.65}, {"member": "ZrO2", "r²SCAN+rVV10": -2.12, "r²SCAN": -2.66, "PBEsol": -1.84, "LDA": -2.02, "HSE06": -1.87}], "agreement": {"margin": 0.015, "all methods": {"on_each_member's_sign": {"agree": 3, "disagree": 0}, "on_each_pair's_order": {"agree": 3, "disagree": 0}}, "r²SCAN against r²SCAN+rVV10": {"on_each_member's_sign": {"agree": 3, "disagree": 0}, "on_each_pair's_order": {"agree": 3, "disagree": 0}, "mean_difference": -0.173, "mean_absolute_difference_as_percent_of_the_mean_size": 10.5, "mean_absolute_difference_in_changes_between_members_as_percent_of_their_mean_size": 111.8}, "PBEsol against r²SCAN+rVV10": {"on_each_member's_sign": {"agree": 3, "disagree": 0}, "on_each_pair's_order": {"agree": 3, "disagree": 0}, "mean_difference": 0.19, "mean_absolute_difference_as_percent_of_the_mean_size": 10.3, "mean_absolute_difference_in_changes_between_members_as_percent_of_their_mean_size": 33.3}, "LDA against r²SCAN+rVV10": {"on_each_member's_sign": {"agree": 3, "disagree": 0}, "on_each_pair's_order": {"agree": 3, "disagree": 0}, "mean_difference": 0.0567, "mean_absolute_difference_as_percent_of_the_mean_size": 3.1, "mean_absolute_difference_in_changes_between_members_as_percent_of_their_mean_size": 15.7}, "HSE06 against r²SCAN+rVV10": {"on_each_member's_sign": {"agree": 3, "disagree": 0}, "on_each_pair's_order": {"agree": 3, "disagree": 0}, "mean_difference": 0.06, "mean_absolute_difference_as_percent_of_the_mean_size": 5.8, "mean_absolute_difference_in_changes_between_members_as_percent_of_their_mean_size": 56.9}}}, {"quantity": "the polar phase's d33 with its plane clamped, in pm/V", "methods_and_checks": ["DFT, for one domain at 0 K, from structures that the learned potential PET-MAD proposed. Each functional has its own relaxations. Signs are for an axis along the polarisation, as counted from the fluorite structure. This quantity wasn't checked against measurements in HfO2 or ZrO2."], "members": [{"member": "Hf0.5Zr0.5O2", "r²SCAN+rVV10": -5.22, "r²SCAN": -5.21, "PBEsol": -4.83, "LDA": -5.09, "HSE06": -5.16}, {"member": "HfO2", "r²SCAN+rVV10": -4.47, "r²SCAN": -4.36, "PBEsol": -4.3, "LDA": -4.42, "HSE06": -4.5}, {"member": "ZrO2", "note": "Its own record lists a doubt. The polar phase's softest strain has a modulus of 71 GPa in r²SCAN+rVV10, 43 GPa in r²SCAN, 68 GPa in PBEsol, 75 GPa in LDA and 50 GPa in HSE06, so the constants d that involve it are uncertain.", "r²SCAN+rVV10": -6.38, "r²SCAN": -8.64, "PBEsol": -5.65, "LDA": -6.08, "HSE06": -5.37}], "agreement": {"margin": 0.05, "all methods": {"on_each_member's_sign": {"agree": 3, "disagree": 0}, "on_each_pair's_order": {"agree": 3, "disagree": 0}}, "r²SCAN against r²SCAN+rVV10": {"on_each_member's_sign": {"agree": 3, "disagree": 0}, "on_each_pair's_order": {"agree": 3, "disagree": 0}, "mean_difference": -0.713, "mean_absolute_difference_as_percent_of_the_mean_size": 14.8, "mean_absolute_difference_in_changes_between_members_as_percent_of_their_mean_size": 124.1}, "PBEsol against r²SCAN+rVV10": {"on_each_member's_sign": {"agree": 3, "disagree": 0}, "on_each_pair's_order": {"agree": 3, "disagree": 0}, "mean_difference": 0.43, "mean_absolute_difference_as_percent_of_the_mean_size": 8.0, "mean_absolute_difference_in_changes_between_members_as_percent_of_their_mean_size": 29.3}, "LDA against r²SCAN+rVV10": {"on_each_member's_sign": {"agree": 3, "disagree": 0}, "on_each_pair's_order": {"agree": 3, "disagree": 0}, "mean_difference": 0.16, "mean_absolute_difference_as_percent_of_the_mean_size": 3.0, "mean_absolute_difference_in_changes_between_members_as_percent_of_their_mean_size": 13.1}, "HSE06 against r²SCAN+rVV10": {"on_each_member's_sign": {"agree": 3, "disagree": 0}, "on_each_pair's_order": {"agree": 3, "disagree": 0}, "mean_difference": 0.347, "mean_absolute_difference_as_percent_of_the_mean_size": 6.8, "mean_absolute_difference_in_changes_between_members_as_percent_of_their_mean_size": 54.5}}}, {"quantity": "the tetragonal phase's mean static permittivity", "methods_and_checks": ["DFT, for one domain at 0 K, from structures that the learned potential PET-MAD proposed. Each functional has its own relaxations. Against measurements, the static permittivity of stress-free cells in r²SCAN+rVV10 had errors of −31 to +145% (8 values) in HfO2 and its alloys and −11 to +27% (6 values) in ZrO2 and its alloys."], "members": [{"member": "Hf0.5Zr0.5O2", "note": "In every method the tetragonal cell has distorted with the cell's own period, and only 43 to 61% of the Hf and Zr that could have eight bonds keep them. That can halve its permittivity.", "r²SCAN+rVV10": 41.5, "r²SCAN": 67.8, "PBEsol": 42.4, "LDA": 35.3, "HSE06": 51.3}, {"member": "HfO2", "note": "In every method the tetragonal cell has distorted with the cell's own period, and only 32 to 43% of the Hf and Zr that could have eight bonds keep them. That can halve its permittivity.", "r²SCAN+rVV10": 27.7, "r²SCAN": 28.6, "PBEsol": 29.4, "LDA": 28.0, "HSE06": 27.2}, {"member": "ZrO2", "note": "In r²SCAN and HSE06 the tetragonal cell has distorted with the cell's own period, and only 50 to 75% of the Hf and Zr that could have eight bonds keep them. That can halve its permittivity. The other methods are in a less distorted form.", "r²SCAN+rVV10": 40.7, "r²SCAN": 50.6, "PBEsol": 43.9, "LDA": 36.6, "HSE06": 43.8}], "agreement": {"margin": 0.4, "all methods": {"on_each_member's_sign": {"agree": 3, "disagree": 0}, "on_each_pair's_order": {"agree": 2, "disagree": 1}}, "r²SCAN against r²SCAN+rVV10": {"on_each_member's_sign": {"agree": 3, "disagree": 0}, "on_each_pair's_order": {"agree": 3, "disagree": 0}, "mean_difference": 12.4, "mean_absolute_difference_as_percent_of_the_mean_size": 33.8, "mean_absolute_difference_in_changes_between_members_as_percent_of_their_mean_size": 184.1}, "PBEsol against r²SCAN+rVV10": {"on_each_member's_sign": {"agree": 3, "disagree": 0}, "on_each_pair's_order": {"agree": 2, "disagree": 1}, "mean_difference": 1.93, "mean_absolute_difference_as_percent_of_the_mean_size": 5.3, "mean_absolute_difference_in_changes_between_members_as_percent_of_their_mean_size": 16.7}, "LDA against r²SCAN+rVV10": {"on_each_member's_sign": {"agree": 3, "disagree": 0}, "on_each_pair's_order": {"agree": 2, "disagree": 1}, "mean_difference": -3.33, "mean_absolute_difference_as_percent_of_the_mean_size": 9.6, "mean_absolute_difference_in_changes_between_members_as_percent_of_their_mean_size": 47.1}, "HSE06 against r²SCAN+rVV10": {"on_each_member's_sign": {"agree": 3, "disagree": 0}, "on_each_pair's_order": {"agree": 3, "disagree": 0}, "mean_difference": 4.13, "mean_absolute_difference_as_percent_of_the_mean_size": 12.2, "mean_absolute_difference_in_changes_between_members_as_percent_of_their_mean_size": 74.6}}}, {"quantity": "the monoclinic phase's mean static permittivity", "methods_and_checks": ["DFT, for one domain at 0 K, from structures that the learned potential PET-MAD proposed. Each functional has its own relaxations. Against measurements, the static permittivity of stress-free cells in r²SCAN+rVV10 had errors of −31 to +145% (8 values) in HfO2 and its alloys and −11 to +27% (6 values) in ZrO2 and its alloys."], "members": [{"member": "Hf0.5Zr0.5O2", "r²SCAN+rVV10": 20.4, "r²SCAN": 21.5, "PBEsol": 21.5, "LDA": 20.1, "HSE06": 21.1}, {"member": "HfO2", "r²SCAN+rVV10": 19.2, "r²SCAN": 20.0, "PBEsol": 20.3, "LDA": 19.0, "HSE06": 19.7}, {"member": "ZrO2", "r²SCAN+rVV10": 21.6, "r²SCAN": 22.7, "PBEsol": 22.6, "LDA": 21.0, "HSE06": 22.4}], "agreement": {"margin": 0.2, "all methods": {"on_each_member's_sign": {"agree": 3, "disagree": 0}, "on_each_pair's_order": {"agree": 3, "disagree": 0}}, "r²SCAN against r²SCAN+rVV10": {"on_each_member's_sign": {"agree": 3, "disagree": 0}, "on_each_pair's_order": {"agree": 3, "disagree": 0}, "mean_difference": 1.0, "mean_absolute_difference_as_percent_of_the_mean_size": 4.9, "mean_absolute_difference_in_changes_between_members_as_percent_of_their_mean_size": 12.5}, "PBEsol against r²SCAN+rVV10": {"on_each_member's_sign": {"agree": 3, "disagree": 0}, "on_each_pair's_order": {"agree": 3, "disagree": 0}, "mean_difference": 1.07, "mean_absolute_difference_as_percent_of_the_mean_size": 5.2, "mean_absolute_difference_in_changes_between_members_as_percent_of_their_mean_size": 4.2}, "LDA against r²SCAN+rVV10": {"on_each_member's_sign": {"agree": 3, "disagree": 0}, "on_each_pair's_order": {"agree": 3, "disagree": 0}, "mean_difference": -0.367, "mean_absolute_difference_as_percent_of_the_mean_size": 1.8, "mean_absolute_difference_in_changes_between_members_as_percent_of_their_mean_size": 16.7}, "HSE06 against r²SCAN+rVV10": {"on_each_member's_sign": {"agree": 3, "disagree": 0}, "on_each_pair's_order": {"agree": 3, "disagree": 0}, "mean_difference": 0.667, "mean_absolute_difference_as_percent_of_the_mean_size": 3.3, "mean_absolute_difference_in_changes_between_members_as_percent_of_their_mean_size": 12.5}}}]}